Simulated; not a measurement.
{"formula": "MnSn2F11", "space_group": "C2", "property": "effective masses", "method": {"name": "r²SCAN+U without spin–orbit coupling or phonons, as the bare bands' conductivity masses, averaged over each edge's carriers at 300 K", "program": "The DFT code and BoltzTraP2 26.3.1"}, "notes": ["A carrier's mass is the harmonic mean over directions.", "The distance to the next band is the least at one k-point, among the states within 0.1 eV of the edge.", "A density-of-states mass is that of one band with both spins which would hold as many carriers.", "The moments are held in their order, which a real crystal may have lost at 300 K. Another order, even of nearly the same energy, can halve or double a heavy mass.", "These masses can depend strongly on the U, and with the same U two codes differed by a quarter in one of our tests. Real carriers in such a crystal may hop as small polarons, which are left out.", "The remaining notes are on the crystal's structure and ground state.", "In our tests on five chlorides and bromides, the gap in r²SCAN with a U was up to 1.5 eV too narrow. We have tested no fluoride, whose gap may be several eV too narrow.", "r²SCAN+U can choose the wrong magnetic order, or give one to a crystal that really has none."], "caution": "Some of these results are doubtful; see the notes after them.", "structure": {"cell": {"a": 13.084, "b": 7.839, "c": 9.233, "beta": 131.18}, "sites": [["Mn", "2a", 0, 0, 0], ["Mn", "2b", 0, 0.3288, 0.5], ["Sn", "4c", 0.2304, 0.7888, 0.9376], ["Sn", "4c", 0.2494, 0.4886, 0.4442], ["F", "4c", 0.0547, 0.7025, 0.7313], ["F", "4c", 0.0784, 0.4929, 0.1918], ["F", "4c", 0.0906, 0.0059, 0.2569], ["F", "4c", 0.1064, 0.1267, 0.5224], ["F", "4c", 0.1022, 0.3284, 0.7626], ["F", "4c", 0.1132, 0.1912, 0.0254], ["F", "4c", 0.1396, 0.8472, 0.0481], ["F", "4c", 0.1434, 0.465, 0.5383], ["F", "4c", 0.1982, 0.8578, 0.6933], ["F", "4c", 0.2147, 0.7411, 0.467], ["F", "4c", 0.2522, 0.5464, 0.0527]], "relaxed_in": "r²SCAN+U (U = 1.7 eV on Mn)", "starting_structure": "a calculated one from the Alexandria database"}, "values": {"electron_mass_mₑ": 1.7, "electron_masses_by_direction_mₑ": {"at 11° from c": 1.4, "at 11° from the normal to the bc plane": 1.6, "along b": 2.3}, "electron_density_of_states_mass_mₑ": 1.0, "effective_density_of_conduction_states_at_300_K_per_cm3": 2.6e+19, "conduction_bottom_at": "Γ", "distance_to_the_next_conduction_band_of_its_spin_eV": 0.64, "distance_to_the_conduction_bottom_of_the_other_spin_eV": 2.13, "hole_mass_mₑ": 32, "hole_masses_by_direction_mₑ": {"along b": 23, "at 13° from c": 36, "at 13° from the normal to the bc plane": 49}, "hole_density_of_states_mass_mₑ": 9.1, "effective_density_of_valence_states_at_300_K_per_cm3": 6.9e+20, "valence_top_at": "Γ", "distance_to_the_next_valence_band_of_its_spin_eV": 0.07, "distance_to_the_valence_top_of_the_other_spin_eV": 0.37}, "ground_state": {"method": "r²SCAN+U", "program": "dft", "energy_above_hull_meV_per_atom": 67, "magnetic_order": "ferromagnetic"}, "notes_on_the_results": {"notes": ["The gap of these bands, 1.30 eV, is well under HSE06's, 2.91, but HSE06 can overstate the gaps of such compounds, so either may be the nearer."], "on_the_method": {"known_error": "We have no test on magnets or on bands as narrow as its holes', whose masses depend strongly on the functional and the U, and whose real carriers often hop as small polarons."}}, "run_times": {"this_property": ["r²SCAN+U single point with band energies, 5 runs (28 atoms, 128 k-points, spin-polarised): from 59 s (bands at 48 k-points) to 3.2 min (bands at 320 k-points) on 16 vCPUs (AMD EPYC), summing to 11 min.", "BoltzTraP2, band interpolation and Boltzmann transport (28 atoms, 7 bands, 294 irreducible k-points): 5 s on 4 vCPUs (Intel Xeon).", "Together these used 2.9 vCPU-hours."]}}